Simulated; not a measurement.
{"title": "On chlorinated monoclinic HfO₂(-111), with 9.2 Cl per nm², one Hf atom takes 1 NMe₂ in exchange for the surface's halide", "sort": "ligand exchange", "process": "A model of a step in thermal atomic layer etching. Materials and reagents are varied systematically, so this pair needn't be a known or workable etch.", "surface": "chlorinated monoclinic HfO₂(-111), with 9.2 Cl per nm². The reacting atom is one of the top Hf atoms, chosen for its bonds to Cl. As prepared it has 4 O and 3 Cl as neighbours, of which no Cl is terminal. But the starting surface here is a rebuilt form that a search found, 0.76 eV below the prepared one in r²SCAN+rVV10, in which the Hf atom has already come out onto the surface, 3.2 Å from its site, and has 5 Cl and 1 O as neighbours. Some O and Cl have also changed sites.", "notation": "Each energy is that of its equation's right side less the left, so it's negative where energy is released. What isn't in square brackets is a gas. NMe₂ is dimethylamide.", "series": [{"series": "On chlorides, heavier halides and chlorinated surfaces, a metal atom takes 1 NMe₂ in exchange for the surface's halide", "what_changes": "the surface", "here": "chlorinated monoclinic HfO₂(-111), with 9.2 Cl per nm²"}, {"series": "On surfaces of HfO₂ that end in a halide, a metal atom takes 1 NMe₂ in exchange for the surface's halide", "what_changes": "the face or the site", "here": "chlorinated monoclinic HfO₂(-111), with 9.2 Cl per nm²"}, {"series": "On chlorinated monoclinic HfO₂(-111), with 9.2 Cl per nm², one Hf atom takes 1 of an anionic ligand in exchange for the surface's halide", "what_changes": "the ligand", "here": "NMe₂"}, {"series": "On chlorinated monoclinic HfO₂(-111), with 9.2 Cl per nm², one Hf atom takes one NMe₂ after another", "what_changes": "their number", "here": 1}], "method": {"slab": "The slab was cut from the bulk crystal, with 3 trilayers, of which the lowest is held. Some of the top layer's O were each exchanged for two Cl, at places that were sought with the learned potential PET-MAD and ranked in r²SCAN+rVV10. Its back has the same ending, which is held too. For this record DFT relaxed all but the 42 held atoms of the slab's 120 (Hf₃₆O₆₀Cl₂₄), in a periodic cell of 11.87 by 12.09 Å at 114° (1.31 nm²) that is 30 Å high.", "dft": "Plane-wave PAW DFT in our DFT code, with a cutoff of 570 eV (around which the plane waves fade out), the Γ point alone, Gaussian smearing of 0.02 eV and a dipole correction. Each gas is one molecule in a box, at the same cutoff. Structures were converged on r²SCAN+rVV10's own forces, to 0.03 eV/Å unless a doubt says otherwise, by our optimiser, in which a learned potential only chooses the next point. Each energy is then a single point with a search for lower electronic states, magnetic ones included. The values in HSE06-D3(BJ), rev-vdW-DF2, RPBE and ωB97M-V are such single points on r²SCAN+rVV10's structures, and not those methods' own minima or saddles. RPBE has no dispersion term, so can put a state that dispersion binds, as it does a large adsorbed molecule, far too high.", "search": "Each changed surface was searched with the potential PET-MAD-S 1.6, learned from r²SCAN without spin, with D3(BJ) added, in 288 to 528 relaxations from random starts, short hot dynamics, ligands placed anew and hops of anions. Only forms in which every ligand is whole and bonded to the reacting atom, and no other metal atom has moved by over 1.6 Å, were counted. Those counts include a deeper search, from new starts and with more moves of anions, for the starting surface, the surface with 1 NMe₂ on its Hf atom and 1 Cl fewer and the surface without its Hf atom and 4 Cl. The prepared surface stays the start unless DFT puts another form over 0.1 eV lower. The vacancy was also searched without the limit on moves, which gained 0.1 eV at most. More starts were then made from these states' forms and their relatives' (with other ligands, or more or fewer, on this slab or a like one), and most were first relaxed and ranked with a second learned potential. Such a start led DFT to the given form of [the starting surface] and [the surface with 1 NMe₂ on its Hf atom and 1 Cl fewer]. This record's counts and times leave out that ranking, and the starts that weren't kept. Molecules' shapes and spins were searched with the learned potential OrbMol-v2. DFT relaxed the lowest one or few of each, and its own lowest is given. A lower form may exist."}, "known_errors": ["This sort missed our check against the temperatures at which chlorosilanes and TiCl₄ begin to etch fluoride powders, which tests only an order. Over 17 cases, the energy of an atom's whole removal from one flat face in r²SCAN+rVV10 put 28 of 38 like pairs (74%) in the measured order, where the mark was 75% and chance gives 50%. Those cases rest on seven slabs, and no other ligand or sort of surface was tested.", "A search with twice the effort and another seed led DFT to a form of one of the changed surfaces over 0.1 eV lower in 11 of 46 repeated cases (by up to 1.33 eV). Those repeats were made without any deeper search. On halides, slabs with 1.5 to 2.1 times the atoms changed 12 cases' energies by 0.076 eV on average (2.1% of their mean size), and by at most 0.22. VASP, on the same structures and where it found the same total moments, changed 26 cases' energies by 0.035 eV on average (1.3% of their mean size), and by at most 0.18. A finer k-mesh changed 24 cases' energies by 0.007 eV on average (0.2% of their mean size), and by at most 0.08.", "With two or more ligands on the atom, one search alone can miss a far lower form. ", "Molecules and crystals passed our check of the changes between like cases, against measured or tabulated enthalpies, which include the vibrations that these energies lack. r²SCAN+rVV10's mean errors, with their shares of the enthalpies' mean size, were 0.17 eV (5%) for 19 sublimations of halides, 0.10 eV (9%) for 13 gaseous dimers and adducts, 0.31 eV (33%) for 9 gas reactions that each exchange two to four F for Cl (half of it from InF₃ alone) and 0.33 eV (35%) for 4 reactions that form gaseous acetylacetonates. In the first two groups its values mostly lie above the enthalpies. On r²SCAN+rVV10's structures the four shares were 4, 8, 50 and 52% in HSE06-D3(BJ); 11, 10, 39 and 46% in rev-vdW-DF2; 43, 42, 41 and 53% in RPBE; 4, 5, 35 and 24% in ωB97M-V.", "Energies are electronic ones, extrapolated to no smearing, with no zero-point, thermal or entropy terms and no spin–orbit coupling. They hold for this slab and coverage, and the slab's size wasn't varied for this case.", "These are differences between minima. No barrier was calculated, nor any decomposition of the ligands, and each gas is the one written molecule, though some would condense or form larger ones."], "doubts": ["Its Cl are crowded, as close as about 3 Å, so taking one off also releases strain."], "values": [{"quantity": "energy to take up the last ligand from its acid", "definition": "[the starting surface] + HNMe₂ → [the surface with 1 NMe₂ on its Hf atom and 1 Cl fewer] + HCl", "eV": {"r²SCAN+rVV10": 0.61, "HSE06-D3(BJ)": 0.64, "rev-vdW-DF2": 0.58, "RPBE": 0.9, "ωB97M-V": 0.57}, "agreement": "The 4 methods with dispersion agree on the sign, and span 0.07 eV, or 11% of r²SCAN+rVV10's value. RPBE, without dispersion, has the same sign as r²SCAN+rVV10."}, {"quantity": "energy for the atom to leave with its ligands", "definition": "[the surface with 1 NMe₂ on its Hf atom and 1 Cl fewer] → [the surface without its Hf atom and 4 Cl] + HfCl₃(NMe₂)", "eV": {"r²SCAN+rVV10": 2.41, "HSE06-D3(BJ)": 2.64, "rev-vdW-DF2": 1.97, "RPBE": -0.03, "ωB97M-V": 2.67}, "agreement": "The 4 methods with dispersion agree on the sign, and span 0.70 eV, or 29% of r²SCAN+rVV10's value."}, {"quantity": "energy for the atom to leave as its plain halide", "definition": "[the starting surface] → [the surface without its Hf atom and 4 Cl] + HfCl₄", "eV": {"r²SCAN+rVV10": 2.27, "HSE06-D3(BJ)": 2.53, "rev-vdW-DF2": 1.85, "RPBE": 0.02, "ωB97M-V": 2.51}, "agreement": "The 4 methods with dispersion agree on the sign, and span 0.68 eV, or 30% of r²SCAN+rVV10's value."}, {"quantity": "energy of the whole removal from this site", "definition": "[the starting surface] + HNMe₂ → [the surface without its Hf atom and 4 Cl] + HfCl₃(NMe₂) + HCl", "eV": {"r²SCAN+rVV10": 3.02, "HSE06-D3(BJ)": 3.27, "rev-vdW-DF2": 2.55, "ωB97M-V": 3.25}}], "notes": ["Around the vacancy, 1 of the surface's own O has changed site. That state's energy includes this, on which the methods can differ much."], "states": {"about": "All of these are r²SCAN+rVV10's, unless a key names another method. An atom's number is its place in the cell, and a bonded neighbour is any atom within about 1.3 times the sum of the covalent radii. A slab's gap and edges are those of the whole thin slab at its k-points, surface states and underside included, so they aren't the material's own. Where a molecule has no bound empty level, its LUMO is a state of its box. The dipole is the whole cell's, and is positive where its positive end is on top. Numbers differ from state to state. Positions are those of the reacting atom, its ligands and their bonded neighbours, or of the atoms around a vacancy, with the vacuum along +z.", "each": [{"state": "the starting surface", "formula": "Hf₃₆O₆₀Cl₂₄", "other_starts_relaxed_by_dft_lie_higher_by_eV": [0.72, 0.72, 0.75, 0.76], "bonded_neighbours_Å": {"Hf107": "O104 2.06, Cl109 2.29, Cl110 2.34, Cl120 2.50, Cl114 2.52, Cl116 2.86"}, "bonds_that_tie_it_to_the_surface_Å": {"Hf107": [2.06, 2.5, 2.52, 2.86]}, "bader_charges_e": {"Hf107": 2.5}, "gap_eV": {"r²SCAN+rVV10": 3.55, "HSE06-D3(BJ)": 4.51}, "band_edges_from_the_vacuum_eV": {"r²SCAN+rVV10": {"highest_filled": -7.9, "lowest_empty": -4.36}, "HSE06-D3(BJ)": {"highest_filled": -8.5, "lowest_empty": -4.0}}, "dipole_e_Å": -0.1, "positions_Å": "O104 6.71 9.08 15.71; Hf107 6.29 8.54 17.65; Cl109 7.94 8.76 19.23; Cl110 4.61 7.65 19.00; Cl114 7.03 6.25 16.92; Cl116 3.93 8.69 16.04; Cl120 5.54 10.93 17.63"}, {"state": "the surface with 1 NMe₂ on its Hf atom and 1 Cl fewer", "formula": "Hf₃₆C₂H₆NO₆₀Cl₂₃", "other_starts_relaxed_by_dft_lie_higher_by_eV": [0.64, 0.64, 0.66, 1.64, 1.65, 1.74], "bonded_neighbours_Å": {"Hf107": "N120 1.97, O104 2.11, Cl110 2.36, Cl119 2.52, Cl113 2.55, Cl115 2.88"}, "bonds_that_tie_it_to_the_surface_Å": {"Hf107": [2.11, 2.52, 2.55, 2.88]}, "ligands'_bonds_to_metal_atoms_Å": ["NMe₂: N120–Hf107 1.97"], "rise_from_its_starting_place_Å": 0.04, "bader_charges_e": {"Hf107": 2.48, "N120": -1.25, "sum over the ligands": -0.43}, "gap_eV": {"r²SCAN+rVV10": 2.34, "HSE06-D3(BJ)": 3.28}, "band_edges_from_the_vacuum_eV": {"r²SCAN+rVV10": {"highest_filled": -6.12, "lowest_empty": -3.79}, "HSE06-D3(BJ)": {"highest_filled": -6.72, "lowest_empty": -3.44}}, "dipole_e_Å": 0.31, "positions_Å": "O104 6.71 9.12 15.71; Hf107 6.27 8.55 17.69; Cl110 4.58 7.56 19.02; Cl113 7.06 6.25 16.90; Cl115 3.92 8.69 16.05; Cl119 5.49 10.94 17.64; N120 7.58 8.89 19.13; C121 7.89 7.70 19.93; C122 8.18 10.07 19.72; H123 8.97 7.52 19.92; H124 7.54 7.84 20.96; H125 7.40 6.81 19.53; H126 7.87 10.15 20.77; H127 9.27 10.01 19.70; H128 7.87 10.97 19.20"}, {"state": "HNMe₂", "formula": "C₂H₇N", "bonded_neighbours_Å": {"H1": "N2 1.01"}, "bader_charges_e": {"H1": 0.34, "N2": -1.03}}, {"state": "HCl", "formula": "HCl", "bonded_neighbours_Å": {"H1": "Cl2 1.28"}, "bader_charges_e": {"H1": 0.29, "Cl2": -0.29}}, {"state": "the surface without its Hf atom and 4 Cl", "formula": "Hf₃₅O₆₀Cl₂₀", "other_starts_relaxed_by_dft_lie_higher_by_eV": [0.0, 0.34, 0.34, 0.5], "bonded_neighbours_Å": {"Cl115": "Hf94 2.48, Hf101 2.60", "O104": "Hf88 1.93, Hf101 1.98", "Hf101": "O104 1.98, O98 1.98, O77 2.00, O93 2.15, O87 2.29, Cl115 2.60", "Hf94": "O99 2.06, O85 2.11, O82 2.12, O93 2.16, O73 2.22, Cl115 2.48, Cl111 2.68", "Cl108": "Hf59 2.53, Hf89 2.55", "Cl109": "Hf95 2.54, Hf100 2.62", "Hf89": "O105 2.04, O80 2.05, O85 2.20, O83 2.25, O71 2.34, Cl114 2.38, Cl108 2.55", "Hf88": "O104 1.93, O84 2.08, O92 2.14, O79 2.20, O72 2.24, O87 2.26, Cl113 2.69"}, "gap_eV": {"r²SCAN+rVV10": 3.48, "HSE06-D3(BJ)": 4.45}, "dipole_e_Å": 0.34, "positions_Å": "Hf88 2.24 9.04 14.48; Hf89 7.80 5.41 14.71; Hf94 8.46 9.37 14.71; Hf101 5.12 10.62 14.81; O104 3.85 9.27 15.52; Cl108 5.81 6.82 13.96; Cl109 3.71 5.14 16.27; Cl115 6.57 9.03 16.29"}, {"state": "HfCl₃(NMe₂)", "formula": "HfC₂H₆NCl₃", "bonded_neighbours_Å": {"Hf1": "N5 1.97, Cl4 2.32, Cl2 2.33, Cl3 2.33, C7 2.87"}, "bader_charges_e": {"Hf1": 2.38, "Cl2": -0.65, "Cl3": -0.65, "Cl4": -0.63, "N5": -1.26}, "homo_lumo_gap_eV": {"r²SCAN+rVV10": 4.14, "HSE06-D3(BJ)": 5.11}, "positions_Å": "Hf1 7.76 9.19 9.37; Cl2 6.62 10.72 8.03; Cl3 6.23 7.82 10.47; Cl4 9.25 10.22 10.82; N5 8.81 8.04 8.17; C6 10.22 7.75 8.05; C7 7.98 7.33 7.20; H8 10.59 8.03 7.05; H9 10.41 6.68 8.19; H10 10.79 8.30 8.79; H11 8.26 7.61 6.18; H12 6.92 7.59 7.33; H13 8.08 6.25 7.32"}, {"state": "HfCl₄", "formula": "HfCl₄", "bonded_neighbours_Å": {"Hf1": "Cl5 2.30, Cl4 2.30, Cl2 2.30, Cl3 2.30"}, "bader_charges_e": {"Hf1": 2.39, "Cl5": -0.6}}]}, "run_times": ["r²SCAN+rVV10 relaxation in our DFT code, with the learned potential PET-MAD choosing the steps, 24 runs (115 to 128 atoms): 49 to 226 s each on 16 vCPUs (AMD EPYC, AMD EPYC 9755, Intel Xeon).", "r²SCAN+rVV10 single point in our DFT code, with a search for lower electronic states, 24 runs (115 to 128 atoms): 109 to 515 s each on 16 vCPUs (AMD EPYC, AMD EPYC 9755, Intel Xeon).", "search for low forms with the learned potential PET-MAD and D3(BJ), 4 runs (115 to 128 atoms): 1,629 to 3,191 s each on 16 vCPUs (AMD EPYC, Intel Xeon).", "search for low forms with the learned potential PET-MAD and D3(BJ), 3 runs (115 to 120 atoms): 1,703 to 2,134 s each on 32 vCPUs (AMD EPYC, Intel Xeon).", "rev-vdW-DF2 single point in our DFT code, with a search for lower electronic states, 4 runs (115 to 128 atoms): 59 to 225 s each on 16 vCPUs (AMD EPYC, AMD EPYC 9755).", "RPBE single point in our DFT code, with a search for lower electronic states, 4 runs (115 to 128 atoms): 42 to 152 s each on 16 vCPUs (AMD EPYC, AMD EPYC 9755).", "HSE06-D3(BJ) single point in our DFT code, with a search for lower electronic states, 2 runs (120 to 128 atoms): 22 to 26 s each on one H100.", "ωB97M-V single point in our DFT code, with a search for lower electronic states, 2 runs (120 to 128 atoms): 71 to 77 s each on one H100.", "search for a molecule's low forms with the learned potential OrbMol-v2, 4 runs (2 to 13 atoms): 9 to 24 s each on 8 vCPUs (AMD EPYC, Intel Xeon).", "r²SCAN+rVV10 relaxation of a molecule in our DFT code, with the learned potential OrbMol-v2 choosing the steps, 4 runs (2 to 13 atoms): 13 to 36 s each on 16 vCPUs (AMD EPYC).", "r²SCAN+rVV10 single point of a molecule in our DFT code, with a search for lower electronic states, 4 runs (2 to 13 atoms): 37 to 214 s each on 8 vCPUs (AMD EPYC, Intel Xeon).", "rev-vdW-DF2 single point of a molecule in our DFT code, with a search for lower electronic states, 4 runs (2 to 13 atoms): 21 to 230 s each on 8 vCPUs (AMD EPYC, Intel Xeon).", "RPBE single point of a molecule in our DFT code, with a search for lower electronic states, 4 runs (2 to 13 atoms): 9 to 78 s each on 8 vCPUs (AMD EPYC, Intel Xeon).", "HSE06-D3(BJ) single point of a molecule in our DFT code, with a search for lower electronic states, 2 runs (2 to 10 atoms): 17 to 29 s each on 8 vCPUs (AMD EPYC).", "ωB97M-V single point of a molecule in our DFT code, with a search for lower electronic states, 2 runs (2 to 10 atoms): 60 to 83 s each on 8 vCPUs (AMD EPYC).", "HSE06-D3(BJ) single point in our DFT code, with a search for lower electronic states (115 atoms): 23 s on one H200.", "ωB97M-V single point in our DFT code, with a search for lower electronic states (115 atoms): 60 s on one H200.", "HSE06-D3(BJ) single point of a molecule in our DFT code, with a search for lower electronic states (13 atoms): 55 s on 16 vCPUs (AMD EPYC).", "ωB97M-V single point of a molecule in our DFT code, with a search for lower electronic states (13 atoms): 154 s on 16 vCPUs (AMD EPYC).", "HSE06-D3(BJ) single point of a molecule in our DFT code, with a search for lower electronic states (5 atoms): 12 s on one H100.", "ωB97M-V single point of a molecule in our DFT code, with a search for lower electronic states (5 atoms): 16 s on one H200.", "HSE06-D3(BJ) single point in our DFT code, with a search for lower electronic states (115 atoms): 547 s on 16 vCPUs (AMD EPYC).", "ωB97M-V single point in our DFT code, with a search for lower electronic states (115 atoms): 2,744 s on 16 vCPUs (AMD EPYC)."]}